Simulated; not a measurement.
{"formula": "GaF3", "space_group": "R-3c", "property": "relaxed structure and ground state", "method": {"name": "r²SCAN+rVV10", "program": "dft", "in_general": "The crystal is relaxed with density functional theory in a plane-wave PAW code, using r²SCAN+rVV10, with spin. That is r²SCAN, a meta-GGA functional, with the nonlocal rVV10 term for dispersion forces. DFT starts from a learned potential's guess (PET-MAD or PET-OMat) where that lies near the starting structure, and from the starting structure too where the guess goes far. A few collinear magnetic orders are tried wherever a moment survives, and the relaxation keeps the starting symmetry unless such an order lowers it. All this is at 0 K, for perfectly ordered crystals, without zero-point energy, spin–orbit coupling or a Hubbard U."}, "values": {"volume_Å3_per_atom": 11.13, "density_g_per_cm3": 4.73, "formation_energy_eV_per_atom": -2.944, "cohesive_energy_eV_per_atom": 4.37, "band_gap_eV": 6.28, "least_direct_gap_eV": 6.32, "magnetic_order": "none"}, "structure": {"cell": {"a": 4.848, "c": 13.12}, "sites": [["Ga", "6b", 0, 0, 0], ["F", "18e", 0.3683, 0, 0.25]], "relaxed_in": "r²SCAN+rVV10", "starting_structure": "a measured one from the Crystallography Open Database", "before_relaxation": {"space_group": "R-3c", "cell": {"a": 5.012, "c": 12.99}, "sites": [["Ga", "6b", 0, 0, 0], ["F", "18e", 0.3924, 0, 0.25]]}}, "measured": ["Measured at an unlisted temperature: a = 5.012 Å and c = 12.990 Å (Zeitschrift für Kristallographie - New Crystal Structures 216, 18, 2001; COD 8100893). The relaxed volume is 5.5% smaller. In the measured cell, the relaxed fractional coordinates put every atom within 0.13 Å of its measured place."], "notes_on_the_results": {"notes": ["Relaxed GaF₃: space group R-3c, 8 atoms in the primitive cell, 11.13 Å³ per atom, 4.73 g/cm³", "Neighbours: Ga has 6 F at 1.89 Å [GaF₆ octahedron]. F has 2 Ga at 1.89 Å (140° apart). The shortest Ga–Ga distance is 3.55 Å.", "Formation energy: −2.944 eV per atom, from α-Ga (space group Cmce) and F₂ molecules.", "Magnetism: no moments survive from a start with parallel spins.", "Band gap (r²SCAN+rVV10): 6.28 eV, indirect, from a point near k = (0.13, 0.13, 0) to Γ. The least direct gap is 6.32 eV, at Γ. Here k is in the reciprocal axes of the conventional cell."]}, "run_times": {"this_calculation": ["r²SCAN+rVV10 single point, 2 runs (8 atoms): 9 s (100 k-points, spin-polarised) and 11 s (432 k-points) on 4 vCPUs.", "r²SCAN+rVV10 relaxation (8 atoms, 100 k-points, 6 steps): 28 s on 4 vCPUs (AMD EPYC).", "r²SCAN+rVV10 single point with band energies, 2 runs (8 atoms, 100 k-points): 4 s (bands at 11 k-points) and 8 s (bands at 102 k-points) on 4 vCPUs (AMD EPYC).", "Together these used 4.0 vCPU-minutes."]}}